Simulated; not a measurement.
{"formula": "SrLa2Mn6Ge6", "space_group": "I4/mmm", "property": "relaxed structure and formation energy", "method": {"name": "r²SCAN", "program": "dft", "known_error": "On magnetic metals in our tests, it missed measured formation enthalpies by 0.08 eV per atom and volumes by 2% on average. Its competing phases and elements may have used any of our builds. Put on one zero, their energies agreed within 0.13 meV per atom in nine of ten, but about one magnetic run in fifty ended in another state."}, "notes": ["A learned potential took the relaxation's first steps, and DFT finished it. No distortion of lower symmetry was looked for, except any that an order of spins or orbitals brings, so the crystal may be unstable against one.", "The hull is built from a list of measured and predicted phases of these elements, in the same method. Most of those were relaxed by a learned potential and then loosely by DFT, which in a few left the potential's cell as it was.", "In our tests the cohesive energies of 22 transition metals missed by 0.4 eV per atom on average, and a compound carries its elements' errors in proportion.", "The states at the Fermi level are averaged over about 0.1 eV.", "A label such as Mn1 counts that element's sites, in the structure's order.", "Our list of phases has no other structure of this formula, so none was compared.", "r²SCAN can give a metal moments that are too large, or that the real one lacks, and can choose the wrong order.", "r²SCAN's large moments on Mn made several metals' volumes over 5% too large in our tests."], "structure": {"cell": {"a": 4.264, "c": 32.855}, "sites": [["Sr", "2a", 0, 0, 0], ["La", "4e", 0, 0, 0.3329], ["Mn", "4d", 0, 0.5, 0.25], ["Mn", "8g", 0, 0.5, 0.0857], ["Ge", "4e", 0, 0, 0.1286], ["Ge", "4e", 0, 0, 0.2073], ["Ge", "4e", 0, 0, 0.4574]], "relaxed_in": "r²SCAN", "before_relaxation": {"source": "a calculated one, made by putting other elements into a structure from the Materials Project or the Crystallography Open Database and relaxing it with the learned potential PET-OMat", "space_group": "I4/mmm", "cell": {"a": 4.032, "c": 34.099}, "sites": [["Sr", "2a", 0, 0, 0], ["La", "4e", 0, 0, 0.3322], ["Mn", "4d", 0, 0.5, 0.25], ["Mn", "8g", 0, 0.5, 0.0856], ["Ge", "4e", 0, 0, 0.1256], ["Ge", "4e", 0, 0, 0.2095], ["Ge", "4e", 0, 0, 0.4541]]}}, "values": {"formation_energy_eV_per_atom": -0.605, "energy_above_hull_meV_per_atom": 4, "cohesive_energy_eV_per_atom": 4.09, "band_gap_eV": 0.0, "states_at_fermi_level_per_eV_per_atom": 0.44, "unenhanced_sommerfeld_coefficient_mJ_per_K2_per_mol_of_atoms": 1.03, "density_g_per_cm3": 6.29, "volume_Å3_per_atom": 19.91, "magnetic_order": "antiferromagnetic", "kind_of_order_is_decided_in_this_method": true, "net_moment_μB_per_formula_unit": 0.0, "dimensions_of_bonding": 3, "is_polar": false, "nearest_neighbours_Å": {"Mn–Ge": 2.55, "La–Ge": 3.27, "Sr–Ge": 3.32}, "neighbours": {"Sr": "8 Ge at 3.32 Å and 8 Mn at 3.53 Å", "La": "8 Ge (4 at 3.27 and 4 at 3.29 Å) and 8 Mn (4 at 3.42 and 4 at 3.46 Å)", "Mn1": "4 Ge at 2.55 Å, 4 Mn at 3.01 Å and 4 La at 3.46 Å", "Mn2": "4 Ge (2 at 2.55 and 2 at 2.56 Å), 4 Mn at 3.01 Å, 2 La at 3.42 Å and 2 Sr at 3.53 Å", "Ge1 and Ge2": "4 Mn at 2.55 Å, 1 Ge at 2.59 Å and 4 La at 3.27 to 3.29 Å", "Ge3": "4 Mn at 2.56 Å, 1 Ge at 2.80 Å and 4 Sr at 3.32 Å"}, "lowest_mixture_of_other_formulas": [{"formula": "LaMn2Ge2", "space_group": "I4/mmm", "share_of_atoms": 0.667, "formation_energy_eV_per_atom": -0.653, "structure_is_from": "the Materials Project"}, {"formula": "SrMn2Ge2", "space_group": "I4/mmm", "share_of_atoms": 0.333, "formation_energy_eV_per_atom": -0.521, "structure_is_from": "the Materials Project"}], "energy_above_that_mixture_meV_per_atom": 4}, "notes_on_the_results": {"notes": ["The formation energy is relative to fcc Sr (ferromagnetic in r²SCAN, unlike the real metal; the moments lower that metal by about 8 meV per Sr atom), double hcp La, antiferromagnetic δ-Mn (lower in r²SCAN than its usual form) and diamond Ge."]}, "run_times": {"relaxation_and_ground_state": ["The learned potential PET-OMat, first guess at the structure, which DFT may not use (15 atoms): 7 s on 4 vCPUs (Intel Xeon).", "r²SCAN single point, 26 runs (spin-polarised): from 20 s (15 atoms, 49 k-points) to 94 s (15 atoms, 288 k-points) on 4 vCPUs, summing to 22 min.", "r²SCAN single point, 2 runs (spin-polarised, light settings): 18 s (30 atoms, 100 k-points) and 37 s (15 atoms, 243 k-points) on 16 vCPUs.", "r²SCAN relaxation, 4 runs (spin-polarised): from 75 s (30 atoms, 72 k-points, 5 steps) to 86 s (15 atoms, 144 k-points, 5 steps) on 4 vCPUs, summing to 5.3 min.", "r²SCAN relaxation, 2 runs (spin-polarised): 10 s (15 atoms, 144 k-points, 3 steps) and 31 s (30 atoms, 72 k-points, 6 steps) on 16 vCPUs (AMD EPYC).", "r²SCAN single point with band energies (30 atoms, 144 k-points, bands at 74 k-points, spin-polarised): 5 s on one H100 GPU.", "Together these used 2.3 vCPU-hours and 5 s of an H100."]}}